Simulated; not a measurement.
{"formula": "NbRh4Zn3", "space_group": "P4/mmm", "property": "optical response and colour of a metal", "method": {"name": "r²SCAN", "program": "dft", "known_error": "In our tests on 21 metals, its reflectance near 633 nm missed the measured one by 4 percentage points in the median, but by 19 to 28 in copper, TiN and AuAl₂, and in an earlier test by 38 in VN."}, "notes": ["The spectrum is that of independent particles, without local fields or spin–orbit coupling. The free electrons' damping isn't calculated, but taken as 0.1 eV. The transitions between bands are smeared by 0.1 eV, and their lifetimes, which would smooth peaks and dips, are left out.", "A reflectance is a flat surface's at normal incidence, and the colour is that of its mirror reflection in daylight. They and ε are means over polarisations. The film is free-standing and has that mean ε, and the sunlight is AM1.5G. The sphere is far smaller than the wavelength, and a value for a range is a mean over photon energy.", "The lowest plasmon is taken as the first energy at which ε₁ rises through zero with an ε₂ under 2, or under 5 if that zero is sharp. The strongest peak of energy loss can lie far higher. Over 8 eV ε₁ often grazes zero, so the plasmon can be many eV wide, and another zero could have counted. Its energy hasn't been tested against measurement."], "structure": {"cell": {"a": 4.262, "c": 6.119}, "sites": [["Nb", "1a", 0, 0, 0], ["Rh", "4i", 0, 0.5, 0.2541], ["Zn", "1b", 0, 0, 0.5], ["Zn", "1c", 0.5, 0.5, 0], ["Zn", "1d", 0.5, 0.5, 0.5]], "relaxed_in": "r²SCAN", "starting_structure": "a calculated one from the Alexandria database"}, "values": {"unscreened_plasma_energy_of_free_electrons_eV": 3.71, "least_unscreened_plasma_energy_over_polarisations_eV": 3.51, "polarisation_of_plasmon_and_onset": "along c", "lowest_plasmon_eV": 13.98, "interband_onset_eV": null, "reflectance_percent": {"450 nm": 56, "550 nm": 56, "633 nm": 52, "650 nm": 52}, "permittivity_at_633_nm": {"ε1": 12, "ε2": 24}, "interband_ε2": {"0.5 eV": 34, "0.75 eV": 31, "1 eV": 26, "1.25 eV": 27, "1.5 eV": 26, "2 eV": 24, "3 eV": 24, "5 eV": 8.8}, "colour_CIELAB": {"L*": 79, "a*": -3, "b*": -1, "C*": 3}, "sunlight_absorbed_by_an_opaque_piece_percent": 44, "daylight_through_a_10_nm_film_percent": 15, "width_of_hyperbolic_range_eV": 0.0, "absorption_of_a_small_sphere_in_water_um2_per_um3": {"400 to 700 nm": 8.9, "700 to 1350 nm": 4.1}, "mean_interband_ε2_from_800_to_2500_nm": 28}, "ground_state": {"method": "r²SCAN", "program": "dft", "energy_above_hull_meV_per_atom": 0, "magnetic_order": "none"}, "notes_on_the_results": {"notes": ["The free electrons' plasma energy is 3.71 eV (3.5 across c and 4.1 along c). The plasmon is given for light polarised along c, where the crystal conducts best. That polarisation's ε₁ first rises through zero at 0.95 eV, but with an ε₂ of 21 that is too damped to count as a plasmon. The lowest zero that is sharp, or has little loss, is the plasmon at 13.98 eV.", "Up to 8 eV, the mean ε₂ of the transitions between bands has local peaks of 36 at 0.6 eV and 30 at 2.3 eV. For light polarised along c, the ε₂ of the transitions between bands is already over 1 at 0.3 eV, the lowest energy that is looked at, so no onset is given. A clear window, in which it stays under 1 just above the plasmon, is looked for only where the plasmon lies under 5 eV.", "At 633 nm, depending on the polarisation, it reflects 53% across c and 51% along c, a contrast of 2 points.", "The absorption of a small sphere of it in water has no strong, clear peak between 0.5 and 5 eV, but rises to 58 μm² per μm³ by 5 eV. The sphere's plasmon needs ε₁ near −3.5 and a small ε₂.", "From 0.54 eV to 0.94 eV, ε₁ is negative for one polarisation and positive for another, and that is the widest of several such stretches. But to count as hyperbolic it has to be larger in size than ε₂ in both, and no such range is 0.05 eV wide. Within that stretch it comes nearest at 0.81 eV, where ε is 14 + 30i across c and −14 + 30i along c."]}, "run_times": {"this_property": ["r²SCAN single point with independent-particle optics (8 atoms, 490 k-points, 60 empty bands): 20 min on 4 vCPUs (AMD EPYC)."]}}